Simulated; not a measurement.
{"formula": "C2H4BrN3", "space_group": "P2_1/c", "property": "Bader charges", "method": {"name": "r²SCAN+rVV10, with Bader's analysis of the density", "program": "our DFT code", "known_error": "In our tests on over 100 crystals, our DFT code's and VASP's mean charges of an element differed by 0.01 e in the median, and by about 0.3 e at most, in perchlorates, where our DFT code's match a calculation with all the electrons."}, "notes": ["Sites are numbered by element in the order of the structure's list, and are given only where an element's atoms differ by 0.05 e or more.", "A Bader charge is not an oxidation state: in a salt it's usually smaller, and in an alloy it also counts how the atoms share the space.", "Our own script averages the atoms' charges, and gives any maximum of the density on a bond between two like atoms of a non-metal or metalloid to those atoms.", "The remaining notes are on the crystal's structure and ground state.", "In a crystal of molecules, the gap in r²SCAN+rVV10 was typically 35 to 45% narrower than by G₀W₀ in our tests."], "values": {"mean_charges_e": {"C": 1.13, "H": 0.37, "N": -0.99, "Br": -0.75}, "charges_of_unlike_sites_e": {"H1": 0.24, "H2": 0.53, "H3": 0.53, "H4": 0.18, "N1": -0.73, "N2": -0.89, "N3": -1.36}, "mean_basin_volumes_Å3": {"C": 8.5, "H": 4.0, "N": 13.9, "Br": 41.1}}, "structure": {"cell": {"a": 4.832, "b": 10.167, "c": 9.741, "beta": 104.56}, "sites": [["C", "4e", 0.0112, 0.176, 0.117], ["C", "4e", 0.1647, 0.6485, -0.0022], ["H", "4e", 0.0615, 0.0971, 0.1928], ["H", "4e", 0.2633, 0.1377, 0.9712], ["H", "4e", 0.2862, 0.7042, 0.8113], ["H", "4e", 0.2908, 0.5609, 0.0285], ["N", "4e", 0.0161, 0.1946, 0.4345], ["N", "4e", 0.1233, 0.196, 0.0087], ["N", "4e", 0.1737, 0.7261, 0.8857], ["Br", "4e", 0.4647, 0.063, 0.7955]], "relaxed_in": "r²SCAN+rVV10", "starting_structure": "a measured one from the Crystallography Open Database"}, "ground_state": {"method": "r²SCAN+rVV10", "program": "our DFT code", "energy_above_hull_meV_per_atom": 216, "magnetic_order": "none"}, "notes_on_the_results": {"notes": ["The remaining notes are on the crystal's structure and ground state.", "Its volume ends 5% smaller than in the measured structure from which it began. The calculation leaves out thermal and zero-point expansion."]}, "run_times": {"this_property": ["Our DFT code, r²SCAN+rVV10 single point with Bader charges (40 atoms, 84 k-points): 19 s on 16 vCPUs (AMD EPYC)."]}}